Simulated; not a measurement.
{"formula": "BaMo(BO3)2", "space_group": "P-1", "property": "surface energy and band edges", "of": {"face": "(0 1 -1)", "termination": "O, with B at 1.22 Å, O at 1.57 Å, O at 2.07 Å and BaMo at 3.09 Å beneath it as cut"}, "method": {"name": "r²SCAN+U (U = 2.7 eV on Mo) on a slab", "program": "dft"}, "notes": ["The cut isn't flat, but goes round some atoms.", "The cut breaks 18.7 Ba–O (2.74 to 3.22 Å) and 6.2 Mo–O (2.09 Å) bonds per nm², for the two new faces together.", "In the slab, the orbitals that have a U started from the crystal's own filling. The free atoms were slightly shaken. The outer ions' other fillings weren't searched, and one may lie lower.", "The slab is bare and stoichiometric. A learned potential (PET-OMat) chose its cut and starting positions, from which r²SCAN+U relaxed it.", "The remaining notes are on the crystal's structure and ground state.", "The gap in r²SCAN+U may be too narrow, but a U on Mo or W can also open a gap in a crystal that is really a metal.", "r²SCAN+U can choose the wrong magnetic order, or give one to a crystal that really has none.", "With a U, an order of the d orbitals can distort a crystal far more than it really does."], "caution": "Some of these results are doubtful; see the notes after them.", "values": {"surface_energy_J_per_m2": null, "ionisation_energy_eV": null, "electron_affinity_eV": null}, "structure": {"cell": {"a": 5.026, "b": 5.113, "c": 6.322, "alpha": 91.62, "beta": 111.6, "gamma": 119.34}, "sites": [["Ba", "1a", 0, 0, 0], ["Mo", "1g", 0, 0.5, 0.5], ["B", "2i", 0.462, 0.2264, 0.6999], ["O", "2i", 0.2284, 0.5505, 0.2912], ["O", "2i", 0.2457, 0.3155, 0.7012], ["O", "2i", 0.3977, 0.9395, 0.7209]], "relaxed_in": "r²SCAN+U (U = 2.7 eV on Mo)", "starting_structure": "a calculated one from the Alexandria database", "slab": {"atoms": 60, "thickness_A": 11.9, "surface_cell": {"a": 5.03, "b": 12.8, "gamma": 88.3}}}, "ground_state": {"method": "r²SCAN+U", "program": "dft", "energy_above_hull_meV_per_atom": 29, "magnetic_order": "antiferromagnetic"}, "notes_on_the_results": {"notes": ["The slab, or the cell that it's set against, may not have kept the crystal's state of spins and orbitals. So its figures are unreliable, and none is given as a value.", "The remaining notes are on the crystal's structure and ground state.", "The crystal's relaxation began in space group R-3 with 10 atoms in the primitive cell, and didn't keep that symmetry."], "on_the_method": {"known_error": "None applies, since it gives no value."}}, "run_times": {"this_property": ["The learned potential PET-OMat, first guess at the structure, which DFT may not use (20 atoms): 9 s on 4 vCPUs (AMD EPYC).", "The learned potential PET-OMat, screening and relaxations of candidate slabs, 4 runs: from 96 s (at most 96 atoms, 1 face) to 16 min (at most 200 atoms, 4 faces) on 16 vCPUs (AMD EPYC), summing to 34 min.", "r²SCAN+U relaxation in a fixed cell, 8 runs (spin-polarised): from 28 s (20 atoms, 56 k-points, 7 steps) to 6.3 min (100 atoms, 6 k-points, cell with vacuum, 7 steps) on 16 vCPUs, summing to 23 min.", "r²SCAN+U single point, 9 runs (spin-polarised): from 8 s (20 atoms, 56 k-points) to 83 s (100 atoms, 8 k-points, cell with vacuum) on 16 vCPUs, summing to 6.2 min.", "r²SCAN+U single point with band energies, 3 runs (spin-polarised): from 9 s (20 atoms, 30 k-points, bands at 1 k-point) to 7.8 min (100 atoms, 8 k-points, bands at 17 k-points, cell with vacuum) on 16 vCPUs (Intel Xeon), summing to 11 min.", "HSE06 single point with band energies, 2 runs (20 atoms, 30 k-points, bands at 4 k-points, spin-polarised): 28 to 45 s each on 16 vCPUs.", "PBEsol+U single point, 2 runs (20 atoms, 18 k-points, spin-polarised): 9 to 10 s each on 4 vCPUs (AMD EPYC).", "PBEsol+U search for the lowest filling of the orbitals (20 atoms, 18 k-points, spin-polarised, light settings): 47 s on 4 vCPUs (AMD EPYC).", "HSE06 single point (60 atoms, 4 k-points, spin-polarised, cell with vacuum): 34 min on 16 vCPUs (AMD EPYC).", "Together these used 29 vCPU-hours.", "These runs were for 3 cuts of its faces together."]}}